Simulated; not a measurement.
{"formula": "Na2Se3", "space_group": "Pnma", "property": "point defect", "of": {"defect": "Cl on Se's site", "site": ["Se", "4c", 0.2455, 0.25, 0.843]}, "method": {"name": "HSE06 supercell at one k-point, with the atoms held where r²SCAN left them after a search in PBEsol, and corrected for its size", "program": "VASP 6.6.1, with our DFT code for the band gap and the permittivities, and pydefect 0.10.1 for the correction"}, "notes": ["Only the nearest neighbours are listed, so longer bonds may be left out."], "caution": "The crystal's structure or ground state is in some doubt; see the notes after the results.", "values": {"host_band_gap_eV": 1.4, "stable_charges": [1, -1], "further_charges_may_be_stable": true, "transition_levels": [{"charges": "+1/-1", "above_valence_band_eV": 0.47, "below_conduction_band_eV": 0.93}]}, "structure": {"cell": {"a": 14.012, "b": 8.409, "c": 4.204}, "sites": [["Na", "8d", 0.1216, 0.0265, 0.2003], ["Se", "4c", 0.0204, 0.25, 0.647], ["Se", "4c", 0.2455, 0.25, 0.843], ["Se", "4c", 0.3813, 0.25, 0.197]], "relaxed_in": "r²SCAN", "starting_structure": "a guess, made by putting other elements into another crystal's structure, and relaxing or resizing it with learned potentials"}, "ground_state": {"method": "r²SCAN", "program": "our DFT code", "energy_above_hull_meV_per_atom": 0, "magnetic_order": "none"}, "notes_on_the_results": {"notes": ["Charges from +1 to −1 were calculated, in a supercell of 80 atoms whose images lie 11.9 Å apart. There, at one mean-value k-point, away from Γ, VASP relaxed 13 defect structures with PBEsol, and then, with r²SCAN, the best at each charge that the defect held. A relaxation stops, often at its first step in the second functional, once it is predicted to gain under 4 meV more in the first or 8 meV in the second, and that gain is counted. One that runs out of steps may have up to 50 meV left. The size correction (after Kumagai and Oba) uses a static permittivity of 6.0 to 18.8 by axis. Of three sites it is on the one that is lowest at a charge of +1, by 0.02 and 0.65 eV in PBEsol. Its other charges were started only there, and on another site its levels may differ.", "VASP then ran HSE06 on four of the defect's structures and on the perfect cell, with the atoms held. Those are the states that were stable in r²SCAN or might become so, and the hybrid hasn't tested any other charge. The valence-band top is the perfect cell's highest level, moved by r²SCAN's step from its k-point to the true top, and the gap of 1.4 eV is HSE06's by our DFT code.", "As the Fermi level rises through the gap, the defect's charge goes from +1 to −1. (+1/−1) lies 0.47 eV above the valence-band top and 0.93 eV below the conduction-band bottom. It takes more than one electron at once, but there the charge 0 lies 0.06 eV higher, so near that a negative U isn't shown.", "Counting from the valence-band top, the study from r²SCAN's energies, in the same gap, has (+1/−1) at 0.40 eV.", "At a charge of +1, it has 4 Na at 2.79 to 2.88 Å and 2 Se at 2.98 to 3.38 Å, where Se had 2 Se at 2.42 to 3.26 Å and 4 Na at 2.97 to 3.04 Å, and lies 0.3 Å off the site, and one Se atom has moved 0.8 Å away from the defect's site. At a charge of −1, it has 4 Na at 2.75 to 2.81 Å and 1 Se at 3.18 Å, where Se had 2 Se at 2.42 to 3.26 Å (of which 1 Se is now 3.72 Å away), and one Se atom has moved 1.4 Å away from the defect's site.", "The remaining notes are on the crystal's structure and ground state.", "Learned potentials relaxed some other structures of this formula and put them higher, and DFT didn't calculate them, so one may still be lower.", "At its size, the gap in r²SCAN is typically 20 to 40% too narrow, by our tests, and can be under half the real one."], "on_the_method": {"known_error": "Twenty donors' levels were 0.13 eV from measured ones on average, but the eight deeper than 0.1 eV were 0.3 off and the worst 1.2."}}, "run_times": {"this_property": ["Our DFT code, r²SCAN single point (20 atoms, 30 k-points): 29 s on 4 vCPUs (Intel Xeon).", "Our DFT code, HSE06 single point with band energies (20 atoms, 32 k-points, bands at 2 k-points): 2.7 min on 32 vCPUs (Intel Xeon).", "Our DFT code, r²SCAN single point with band energies (20 atoms, 42 k-points, bands at 4 k-points): 45 s on 4 vCPUs (Intel Xeon).", "Our DFT code, r²SCAN DFPT Γ-point phonons, permittivity and Born charges with their ground state (20 atoms, 48 k-points, further k-points of its own for the field's response): 3.3 min on 16 vCPUs (Intel Xeon).", "Our DFT code, r²SCAN DFPT Γ-point phonons with their ground state (20 atoms, 180 k-points): 4.6 min on 16 vCPUs (Intel Xeon).", "pydefect, finite-size charge corrections, 26 runs: 2 to 6 s each on 4 vCPUs (AMD EPYC), summing to 85 s.", "Its runs, timed or not, include those on the perfect crystal, and the semilocal search for the defect's structures."]}}